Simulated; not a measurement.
{"material": "amorphous Si₄₃N₂₇H₂₁C₉ at 2.401 g/cm³", "nominal_atomic_percent": {"C": 9.0, "H": 21.0, "N": 27.0, "Si": 43.0}, "how_its_cells_were_made": "Learned potentials (NEPs) cooled 6 melts of about 117 atoms (starting temperature 3700 to 4000 K) at 8 to 8.8 K/ps, at the stated density. Of several coolings of each, the amorphous one of lowest energy was annealed by the learned potential PET-MAD. The amorphous ones were 3 from NEP89 and 3 from the NEP fitted to PBEsol. VASP, in r²SCAN+rVV10 without spin, then relaxed each glass's atoms at 0 K. Springs hindered gas molecules from forming while it was hot. The density is an input. So fast a quench leaves far more dangling bonds than a real film has, and the composition may really crystallise or unmix.", "cells": 6, "density": {"method": "It's an input.", "g_per_cm3": 2.4}, "pressure": {"method": "The static pressure at that density, in r²SCAN+rVV10 by our DFT code.", "known_error": "It was within 1.5 GPa of VASP's in 19 films. It depends on the quench, and isn't a prediction of a deposited film's stress.", "gpa": -1.0}, "thermal_conductivity": {"method": "Calculated by the harmonic theory of Allen and Feldman, in r²SCAN+rVV10 without spin, by our plane-wave PAW DFT code. That relaxed each cell's atoms again at its volume, to 0.003 eV/Å, and found its force constants by perturbation theory, at 500 eV and the k-point (¼, ¼, ¼). They were interpolated to 4×4×4 wavevectors, with the long-ranged forces of the Born charges. Those forces are left out in cell 4, where the filled and empty levels at that k-point, which may be a defect's, lie within 0.5 eV, and the levels there are smeared by 0.05 eV. A mode's diffusivity sums its couplings to the others by the heat flux, and we gave that sum's delta function a Gaussian's standard deviation of 1.6 to 1.7 meV, which is four spacings of the lower half of the modes. The modes have Bose–Einstein statistics, and the structure is frozen at every temperature. Anharmonicity, the long free paths of sound waves, any electrons' heat and a film's interfaces are left out.", "known_error": "It failed its check, and can read far too low. For 17 films of silicon nitride, silicon and carbon at room temperature, it gave a median 0.7 of the measured value, and 0.4 to 1.0 for eight in ten. It told them apart no better than one constant does. Hydrogenated silicon came out at a third of the measured value, and a bulk diamond-like carbon at under a tenth. Three carbon films read 0.8 to 1.5 at room temperature, and 0.4 to 0.9 at 100 K.", "numerical_tests": "In tests on ten networks' cells, more k-points moved the value at 300 K by 1% or less, and the Born charges' forces by up to 3%. Twice the atoms raised silicon's by 11%. VASP's force constants, with our own sum, agreed within about 1% in one cell.", "cautions": ["Some of these results are doubtful; see the notes after them."], "at_300_k_w_per_m_k": 0.846, "its_standard_error_over_the_cells": 0.02, "by_cell_at_300_k_w_per_m_k": {"1": 0.845, "2": 0.885, "3": 0.856, "4": 0.773, "5": 0.819, "6": 0.899}, "thermal_diffusivity_at_300_k_mm2_per_s": 0.448, "by_temperature_w_per_m_k": {"100 K": 0.372, "150 K": 0.555, "200 K": 0.685, "250 K": 0.778, "300 K": 0.846, "400 K": 0.935, "500 K": 0.988, "600 K": 1.02}, "notes_on_the_results": {"cautions": ["In cells 1, 2, 3, 4 and 6, halving or doubling the Gaussian changes the value at 100 K by 11 to 13%."]}}, "minimum_thermal_conductivity": {"method": "Cahill and Pohl's formula, for comparison, with the speeds of sound from Voigt's averages of VASP's r²SCAN+rVV10 elastic constants. For those a learned potential proposed how the ions follow a strain.", "known_error": "For 17 films, the value at 300 K was a median 0.75 of the measured one, and 0.55 to 1.5 for eight in ten. It told them apart no better than one constant does.", "longitudinal_and_transverse_speeds_km_per_s": [8.21, 4.88], "at_300_k_w_per_m_k": 1.4, "at_high_temperature_w_per_m_k": 1.9}, "thermodynamics": {"method": "Our harmonic sums over the same r²SCAN+rVV10 modes of our DFT code, at constant volume.", "known_error": "They weren't checked against measurements. They leave out anharmonicity, expansion, the glass transition and the configurational entropy.", "heat_capacity_j_per_g_k": {"100 K": 0.216, "150 K": 0.383, "200 K": 0.537, "250 K": 0.672, "300 K": 0.786, "400 K": 0.956, "500 K": 1.07, "600 K": 1.15}, "vibrational_entropy_at_300_k_j_per_k_and_mole_of_atoms": 10.8, "zero_point_energy_mev_per_atom": 129.0}, "vibrations": {"method": "Our sums over the same harmonic r²SCAN+rVV10 modes and Allen–Feldman diffusivities of our DFT code, with the cells pooled. A participation ratio is 1 where all atoms share a mode's energy equally.", "known_error": "They weren't checked against measurements. In four cells of various glasses, VASP's wavenumbers agreed within about 5 cm⁻¹ (root mean square). So small a cell describes the lowest band poorly, and overstates a localised mode's participation ratio.", "columns": ["per cent of the modes", "their mean diffusivity in mm²/s", "per cent of the conductivity at 300 K", "their mean participation ratio at Γ", "per cent of the infrared intensity at Γ, by the Born charges of cells 1, 2, 3, 5 and 6"], "by_wavenumber_per_cm": {"0 to 200": [10.6, 0.863, 36.4, 0.3, 0.6], "200 to 400": [23.4, 0.524, 42.7, 0.39, 3.2], "400 to 600": [18.5, 0.284, 14.1, 0.32, 8.5], "600 to 800": [16.3, 0.124, 3.5, 0.19, 33.7], "800 to 1000": [18.6, 0.152, 3.1, 0.18, 42.0], "1000 to 1200": [4.2, 0.069, 0.2, 0.06, 5.4], "1200 to 1400": [0.8, 0.001, 0.0, 0.03, 0.3], "1400 to 1600": [0.5, 0.006, 0.0, 0.03, 0.0], "1600 to 1800": [0.1, 0.002, 0.0, 0.01, 0.5], "1800 to 2000": [0.2, 0.001, 0.0, 0.01, 0.6], "2000 to 2200": [1.7, 0.004, 0.0, 0.01, 2.6], "2200 to 2400": [3.2, 0.002, 0.0, 0.01, 2.2], "2800 to 3000": [0.6, 0.001, 0.0, 0.01, 0.1], "3000 to 3200": [1.0, 0.001, 0.0, 0.02, 0.1], "3200 to 3400": [0.1, 0.0, 0.0, 0.01, 0.1], "3400 to 3600": [0.1, 0.0, 0.0, 0.01, 0.1]}}, "dielectric_response": {"method": "Perturbation theory in r²SCAN+rVV10 by our DFT code, on a shifted 2×2×2 mesh, with the ions' part from the harmonic modes at Γ. One soft mode can dominate that part in a cell, so these are medians over cells 1, 2, 3, 5 and 6.", "known_error": "These weren't checked against measurements, and defect levels in a quenched cell's gap can inflate them. In 16 cells the electronic constant was a median 7% above that of a method in VASP, and the static one 11%.", "electronic_dielectric_constant": 6.25, "static_dielectric_constant": 9.54, "mean_born_charges_e": {"C": -1.53, "H": -0.25, "N": -2.72, "Si": 2.25}}, "run_times": ["r²SCAN+rVV10 relaxation, perturbation theory with a field and Allen–Feldman sums in our DFT code, 5 runs (116 to 117 atoms): 730 to 942 s each on 16 vCPUs (AMD EPYC).", "r²SCAN+rVV10 relaxation, perturbation theory and Allen–Feldman sums in our DFT code (118 atoms): 703 s on 16 vCPUs (AMD EPYC)."]}